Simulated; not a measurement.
{"formula": "Mg2SnO4", "space_group": "P4_122", "property": "dielectric response", "method": {"name": "r²SCAN perturbation theory, at 0 K", "program": "dft", "known_error": "In our tests against measurements, in r²SCAN, electronic permittivities of main-group and closed-shell compounds were typically 4% too high (65 crystals), and static ones under 20 were 4% off (85, mostly measured at room temperature)."}, "notes": ["The indices and the reflectance, at normal incidence, hold well below the gap and above the vibrations, and the polarisability is by Clausius and Mossotti's relation. A single permittivity is a mean over directions, and the single index and the reflectance follow from the mean electronic permittivity. The principal indices are listed lowest first, and the birefringence is their spread.", "Tensors have x along a and y in the plane of a and b, and a Born tensor is that of the atom at its site's listed position, with a row for each direction of the field. An element's sites are numbered in the structure's order.", "The listed frequencies are harmonic, at Γ and transverse, with each degenerate set given once. Stability away from Γ wasn't calculated.", "The static permittivity is for a cell that keeps its shape, so it leaves out any part from a piezoelectric strain.", "The values leave out spin–orbit coupling.", "The remaining notes are on the crystal's structure and ground state.", "The gap in r²SCAN is typically 20 to 30% too narrow, by our tests."], "structure": {"cell": {"a": 6.113, "c": 8.635}, "sites": [["Mg", "4a", 0, 0.2326, 0], ["Mg", "4c", 0.251, 0.251, 0.375], ["Sn", "4b", 0.5, 0.2343, 0], ["O", "8d", 0.0132, 0.2532, 0.7578], ["O", "8d", 0.2552, 0.4782, 0.9905]], "relaxed_in": "r²SCAN", "starting_structure": "a calculated one from the Alexandria database"}, "values": {"static_permittivity": 8.02, "electronic_permittivity": 3.25, "ionic_permittivity": 4.77, "refractive_index": 1.8, "principal_refractive_indices": [1.803, 1.803, 1.804], "birefringence": 0.001, "reflectance_below_the_gap": 0.082, "electronic_polarisability_Å3_per_formula_unit": 8.26, "static_permittivity_tensor": [[7.96, 0, 0], [0, 7.96, 0], [0, 0, 8.14]], "electronic_permittivity_tensor": [[3.25, 0, 0], [0, 3.25, 0], [0, 0, 3.25]], "born_charges_e": [{"site": "Mg1", "mean": 1.94, "tensor": [[2.29, 0, -0.38], [0, 1.61, 0], [-0.26, 0, 1.93]]}, {"site": "Mg2", "mean": 2.12, "tensor": [[2.13, -0.03, 0.17], [-0.03, 2.13, -0.17], [-0.08, 0.08, 2.11]]}, {"site": "Sn", "mean": 3.64, "tensor": [[3.75, 0, 0.49], [0, 3.49, 0], [0.62, 0, 3.69]]}, {"site": "O1", "mean": -1.9, "tensor": [[-2.07, -0.22, -0.07], [-0.21, -1.91, -0.02], [-0.11, 0.02, -1.73]]}, {"site": "O2", "mean": -1.95, "tensor": [[-1.83, 0.23, -0.08], [0.21, -1.89, 0], [-0.15, 0.05, -2.14]]}], "infrared_active_frequencies_cm-1": [119, 130, 195, 221, 235, 243, 254, 266, 273, 287, 312, 330, 345, 378, 388, 395, 413, 418, 432, 436, 445, 453, 494, 501, 528, 546, 562, 586, 588, 630, 667], "permittivity_that_each_adds": [0.0, 0.0, 0.0, 0.0, 0.03, 0.02, 0.12, 0.02, 0.14, 0.01, 0.01, 0.02, 0.85, 0.0, 0.52, 0.59, 0.43, 0.02, 0.06, 0.62, 0.09, 0.34, 0.07, 0.06, 0.24, 0.02, 0.37, 0.04, 0.03, 0.01, 0.04], "other_optical_frequencies_cm-1": [115, 118, 147, 199, 224, 248, 269, 272, 298, 333, 335, 338, 366, 376, 379, 402, 460, 461, 477, 489, 504, 505, 514, 534, 541, 569, 592, 631, 635, 668], "highest_polar_longitudinal_frequency_cm-1": 718}, "measured": ["Measured on Mg2SnO4 (alloy, Fd-3m): static permittivity 7.6 (microwave cavity)."], "ground_state": {"method": "r²SCAN", "program": "dft", "energy_above_hull_meV_per_atom": 0, "magnetic_order": "none"}, "notes_on_the_results": {"notes": ["Of the 4.77 that the ions add to the mean permittivity, 0.85 comes from the vibration at 345 cm⁻¹ (kinetic energy 70% O, 17% Mg and 13% Sn), 0.62 from that at 436 cm⁻¹ (83% O and 13% Mg) and 0.59 from that at 395 cm⁻¹ (52% O and 43% Mg). The lowest vibration that adds 0.1 or more is at 254 cm⁻¹ (68% Mg and 26% O), and adds 0.12. The polar vibrations' mean frequency, weighted by what each adds and taken over inverse squares, is 396 cm⁻¹.", "The lowest optical vibration's kinetic energy is 80% Sn and 12% O, and the highest one's 98% O."]}, "run_times": {"this_property": ["r²SCAN DFPT Γ-point phonons, permittivity and Born charges with their ground state (28 atoms, 36 k-points, further k-points of its own for the field's response): 95 s on 16 vCPUs (AMD EPYC)."]}}